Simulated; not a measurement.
{"property": "adsorption energy", "adsorbate": "Hf(NEtMe)4", "adsorbate_name": "tetrakis(ethylmethylamido)hafnium", "adsorbate_formula": "C12H32HfN4", "surface": "bare monoclinic ZrO₂(-111)", "series": ["Adsorption of compounds of Hf on bare monoclinic ZrO₂(-111), changing the ligands", "Adsorption of Hf(NEtMe)4 on bare oxides, changing the oxide", "Adsorption of Hf(NEtMe)4 on monoclinic ZrO₂(-111), changing how the surface is ended"], "definition": "The energy of the slab with one adsorbate, less those of the relaxed clean slab and the free adsorbate, so that a negative one means binding. It has no zero-point, thermal or spin–orbit term.", "method": "Plane-wave PAW DFT, with a dipole correction and Gaussian smearing of 0.01 eV, extrapolated to none. r²SCAN+rVV10 relaxed the slabs at a cutoff of 570 eV with the Γ point. rev-vdW-DF2, RPBE-D3, HSE06-D3 and ωB97M-V are self-consistent single points on those structures, at 510 eV (570 for ωB97M-V). D3 is the dftd3 library's, with zero damping for RPBE and Becke–Johnson damping for HSE06. The free adsorbate is in a box, at Γ, relaxed from a conformer that the learned potential OrbMol chose. The DFT code's cutoffs are the middle of a smooth edge, and its single points have its search for lower electronic states. The slab's runs have no spin, and that with the adsorbate was tested for a magnetic state.", "slab": "The slab was cut from the bulk crystal, with 3 trilayers, of which the lowest is held. Its back is bare and relaxed. Its cell has 72 O and 36 Zr, and one adsorbate on one side, which is 0.75 per nm².", "search": "The learned potential PET-MAD with D3 and another learned potential proposed poses from 240 starts and 48 further moves. DFT took a few steps in 10 trials, and went on to relax 3. The search was for the whole molecule, and didn't look for its reactions, whose products may lie much lower. Starts were put in contact, so a barrier may lie between the gas and a structure here.", "known_errors": "Against 25 measured energies of small molecules on bare MgO, TiO₂ and ZnO, r²SCAN+rVV10 passed our check. It missed them by 0.12 eV on average (20% of their mean), always binding too strongly, and changes between like cases by 0.08 eV (23%). The other methods' errors in the energies were 9% in rev-vdW-DF2, 17% in RPBE-D3, 24% in HSE06-D3 and 19% in ωB97M-V. None of those adsorbates had Hf, so this case counts as unchecked. In 76 adsorptions of molecules on silicon and, less often, its oxide and nitride, mostly weak ones, the mean differences from our values corrected to CCSD(T) were 8% (0.05 eV) for r²SCAN+rVV10, 10% for rev-vdW-DF2, 12% for ωB97M-V, 15% for RPBE-D3 and 17% for HSE06-D3. In 70 random cases, two searches that were at least as thorough as this one differed by over 0.05 eV in five (by up to 1.2 eV, or about 50%), and in a sixth only one of them found a minimum with the molecule whole. So a lower structure is missed in a few per cent or more. In 25 cases, 1.3 to 2 times the area moved the energy by 0.02 eV on average (1%), and 0.19 at most. In 27 cases on nine crystalline faces, a slab half as thick again moved it by 0.01 eV on average (1%) and 0.08 at most, but on rutile TiO₂(110) the thickness moved it by up to 0.3 eV (12%).", "adsorption_energy_eV": {"r²SCAN+rVV10": -3.62, "rev-vdW-DF2": -2.97, "RPBE-D3": -2.93, "HSE06-D3": -3.95, "ωB97M-V": -4.03}, "agreement": "The 5 functionals agree on the sign. They span 1.10 eV, or 30% of r²SCAN+rVV10's value.", "log10_of_the_desorption_rate_per_s": {"about": "Only an estimate, which takes the binding energy for the barrier. Its prefactor of 1e16 per second is assumed, and could be off by two or three powers of ten. Each 0.1 eV of error in the energy is about another, and r²SCAN+rVV10 mostly binds too strongly, so the true rate is probably higher, and may lie outside the range. A reaction may come first.", "150 °C": {"r²SCAN+rVV10": -27, "range_over_the_functionals": [-32, -19]}, "300 °C": {"r²SCAN+rVV10": -16, "range_over_the_functionals": [-19, -10]}}, "in_r²SCAN+rVV10": {"geometry": {"about": "A bond here is a distance within 0.4 Å of the sum of two covalent radii, or 0.3 Å with H.", "binding": "Its Hf is bonded to 2 O of the surface; 2 of its N are each bonded to 1 Zr of the surface; 1 of its H is bonded to 1 Zr of the surface; 1 of its C is bonded to 1 Zr of the surface.", "bonds_to_the_surface": {"adsorbate Hf (which had bonds to 4 N) to surface O (which had bonds to 2 Zr)": {"ang": [2.15], "bond_index_ICOBI": [0.56]}, "adsorbate N (which had bonds to 2 C and 1 Hf) to surface Zr (which had bonds to 6 O)": {"ang": [2.32, 2.42], "bond_index_ICOBI": [0.45, 0.42]}, "adsorbate Hf (which had bonds to 4 N) to surface O (which had bonds to 3 Zr)": {"ang": [2.37], "bond_index_ICOBI": [0.33]}, "adsorbate H (which had bonds to 1 C) to surface Zr (which had bonds to 6 O)": {"ang": [2.28], "bond_index_ICOBI": [0.06]}, "adsorbate C (which had bonds to 1 C, 2 H and 1 N) to surface Zr (which had bonds to 6 O)": {"ang": [2.91], "bond_index_ICOBI": [0.08]}}, "height_of_its_lowest_N_over_the_outermost_O_ang": 1.14, "its_most_changed_bonds_free_and_adsorbed_ang": {"Hf–N": [[2.038, 2.298], [2.05, 2.241], [2.047, 2.091], [2.032, 2.059]], "C–N": [[1.45, 1.476], [1.451, 1.469], [1.452, 1.47], [1.448, 1.462]], "C–H": [[1.103, 1.118], [1.096, 1.084], [1.103, 1.092], [1.1, 1.09]]}, "largest_move_in_the_slab_but_for_H_ang": {"O": 0.29}, "shortest_distance_to_its_periodic_images_ang": 3.54}, "parts_of_the_energy_eV": {"straining_the_slab": 1.38, "straining_the_adsorbate": 2.79, "between_its_periodic_images_without_the_slab": -0.03, "joining_the_two_in_those_shapes": -7.76}, "rVV10's_term_within_the_whole_eV": -1.32, "bader_charges_e": {"net_on_the_adsorbate's_atoms": 0.1, "at_its_closest_bonds_before_and_after": {"surface O (which had bonds to 2 Zr)": [-1.21, -1.32], "adsorbate N (which had bonds to 2 C and 1 Hf)": [-1.27, -1.27], "adsorbate Hf (which had bonds to 4 N)": [2.41, 2.55], "surface O (which had bonds to 3 Zr)": [-1.36, -1.4]}}, "dipole_of_the_free_adsorbate_debye": 0.35, "shift_of_the_vacuum_level_on_adsorption_eV": -0.52, "other_relaxed_structures": [{"binding": "Its Hf is bonded to 2 O of the surface; 2 of its N are each bonded to 1 Zr of the surface.", "closest_bonds": ["adsorbate Hf (which had bonds to 4 N) to surface O (which had bonds to 2 Zr), 2.15 Å", "adsorbate N (which had bonds to 2 C and 1 Hf) to surface Zr (which had bonds to 6 O), 2.33 Å"], "energy_from_the_same_zero_eV": -3.57}], "structure": {"about": "In Å, from the slab's nearest atom, with z along the outward normal.", "cell_ang": [[11.97, 0.0, 0.0], [-4.981, 11.115, 0.0], [0.0, 0.0, 33.0]], "adsorbate": ["Hf -1.32 -0.73 1.54", "C 0.90 -3.79 2.51", "C 0.32 -3.41 1.15", "N -1.08 -2.96 1.07", "C -1.88 -3.87 1.91", "H 0.79 -2.97 3.22", "H 0.43 -4.68 2.91", "H 1.96 -4.00 2.38", "H 0.42 -4.36 0.57", "H 0.97 -2.64 0.71", "H -2.94 -3.71 1.76", "H -1.66 -4.92 1.66", "H -1.66 -3.74 2.98", "C 2.66 -0.69 2.88", "C 1.41 0.19 2.80", "N 0.14 -0.52 2.98", "C -0.02 -0.95 4.35", "H 2.64 -1.44 2.09", "H 2.75 -1.19 3.84", "H 3.55 -0.08 2.73", "H 1.48 0.99 3.55", "H 1.40 0.66 1.81", "H 0.84 -1.53 4.72", "H -0.89 -1.59 4.46", "H -0.13 -0.10 5.04", "C -1.18 2.58 3.45", "C -1.07 2.45 1.94", "N -1.93 1.42 1.33", "C -3.33 1.73 1.60", "H -0.94 1.64 3.94", "H -2.19 2.88 3.75", "H -0.49 3.35 3.80", "H -1.31 3.43 1.49", "H -0.03 2.23 1.67", "H -3.99 1.14 0.96", "H -3.56 2.78 1.42", "H -3.62 1.48 2.63", "C -3.57 -1.79 4.94", "C -3.34 -0.67 3.93", "N -3.09 -1.13 2.56", "C -4.33 -1.60 1.97", "H -3.70 -1.38 5.94", "H -2.73 -2.49 4.97", "H -4.47 -2.37 4.70", "H -2.49 -0.06 4.26", "H -4.22 -0.01 3.95", "H -5.07 -0.79 1.86", "H -4.82 -2.38 2.56", "H -4.17 -2.05 0.99"], "nearest_atoms_of_the_slab": ["O 0.00 0.00 0.00", "O -0.84 -4.66 -1.29", "Zr 1.12 -4.05 -1.58", "Zr -1.50 1.27 -0.95", "O -2.57 3.15 -0.70", "O -2.60 -0.75 -0.45", "Zr -2.01 -2.89 -1.16", "O -3.27 -4.46 -0.55", "O -0.04 -2.26 -1.50", "O -0.10 2.80 -0.98", "O -6.21 -3.47 -0.10", "O -5.66 1.45 -1.23", "O 3.05 -0.66 -0.54", "O -5.53 4.00 -0.11", "O 3.03 -4.46 -0.67", "Zr -4.52 -0.36 -1.46", "O -4.04 -2.35 -1.96", "Zr -2.11 -6.29 -1.03", "Zr -1.36 4.67 -1.30", "Zr 1.19 -0.61 -1.59", "Zr -4.48 3.14 -1.56", "O -6.45 -0.88 -0.99", "O -3.28 1.19 -2.18", "O 2.37 -2.46 -2.25", "O 1.55 -6.03 -2.11", "Zr -5.11 -4.29 -1.53", "Zr 4.24 -2.57 -1.00", "O 0.68 5.15 -1.25"]}}, "orbital_levels_from_the_vacuum_eV": {"about": "A thin slab's edges differ from a thick crystal's, and may be those of either face. An empty level within 1.2 eV of the vacuum is left out.", "r²SCAN+rVV10": {"clean_slab_over_the_whole_zone": {"highest_filled": -6.85, "lowest_empty": -2.74}, "free_adsorbate": {"highest_filled": -4.68}, "with_the_adsorbate_on_the_mesh": {"highest_filled": -4.65, "lowest_empty": -2.23, "shares_of_those_on_the_adsorbate": [0.97, 0.02]}}, "HSE06": {"clean_slab_over_the_whole_zone": {"highest_filled": -7.54, "lowest_empty": -2.34}, "free_adsorbate": {"highest_filled": -5.32}, "with_the_adsorbate_on_the_mesh": {"highest_filled": -5.23, "lowest_empty": -1.89, "shares_of_those_on_the_adsorbate": [0.97, 0.02]}}}, "runs_below": "They are those on the slab with its adsorbate, and any that ran out of memory. The references' had like inputs, and are left out with their warnings. The first steps were stopped after six on purpose, which the DFT code can call a failure.", "run_times": ["relaxations with a learned potential, and not DFT (157 atoms): 60 s on one shared H100.", "search for poses with the learned potential PET-MAD-S 1.6.0 and D3 (157 atoms): 3,020 s on 16 vCPUs (AMD EPYC).", "r²SCAN+rVV10 first steps from several poses in the DFT code, 3 runs (157 atoms): 396 to 729 s each on 8 vCPUs (AMD EPYC).", "r²SCAN+rVV10 relaxation, 3 runs (157 atoms): 162 to 502 s each on 8 vCPUs (AMD EPYC).", "run in the DFT code that needed more memory, 2 runs: 182 to 302 s each on 8 vCPUs (AMD EPYC).", "r²SCAN+rVV10 single point, 2 runs (157 atoms): 201 to 263 s each on 16 vCPUs (AMD EPYC).", "rev-vdW-DF2 and RPBE single points (157 atoms): 72 s on 8 vCPUs (AMD EPYC).", "HSE06 single point (157 atoms): 21 s on one H200.", "ωB97M-V single point (157 atoms): 31 s on one H200."]}